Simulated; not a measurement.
{"formula": "BaCoF5", "space_group": "P2_12_12_1", "property": "magnetic ground state among collinear orders", "method": {"name": "r²SCAN+U (U = 2.3 eV on Co)", "program": "dft", "known_error": "On oxides and halides with a U in our tests, it told rightly whether a magnet has a net moment or is an antiferromagnet in 158 of 184, missed measured ordered moments by 0.3 μB on average, and gave an order to 10 of 11 that really have none. Its competing phases and elements may have used one too. Put on one zero, their energies agreed within 0.13 meV per atom in nine of ten, but about one magnetic run in fifty ended in another state."}, "notes": ["The moments are spins alone, and a site's is that within a sphere whose radius is about 0.4 of its atom's shortest bond.", "A label such as F2 counts that element's sites, in the structure's order.", "In our tests on five chlorides and bromides, the gap in r²SCAN with a U was up to 1.5 eV too narrow. We have tested no fluoride, whose gap may be several eV too narrow."], "caution": "Some of these results are doubtful; see the notes after them.", "values": {"magnetic_order": "antiferromagnetic", "kind_of_order_is_decided_in_this_method": true, "net_moment_μB_per_formula_unit": 0.0, "site_moments_μB": {"Co": [3.09, -3.09], "F2": [0.16, -0.16], "F3": [0.1, -0.1], "F4": [0.1, -0.1], "F5": [0.14, -0.14]}, "list_of_orders": [{"order": "the ground state's order (spins opposed in all of the Co–Co pairs at 3.67 Å, all at 5.55 Å and all at 5.74 Å)", "energy_meV_per_magnetic_atom": -28}, {"order": "spins opposed in all of the Co–Co pairs at 3.67 Å, none at 5.55 Å and half at 5.74 Å", "energy_meV_per_magnetic_atom": -28}, {"order": "spins opposed in all of the Co–Co pairs at 3.67 Å, all at 5.55 Å and none at 5.74 Å", "energy_meV_per_magnetic_atom": -27}, {"order": "spins opposed in half of the Co–Co pairs at 3.67 Å, half at 5.55 Å and half at 5.74 Å", "energy_meV_per_magnetic_atom": -14.6}, {"order": "parallel spins", "energy_meV_per_magnetic_atom": 0}]}, "structure": {"cell": {"a": 4.99, "b": 5.618, "c": 14.033}, "sites": [["Ba", "4a", 0.2191, 0.1483, 0.1605], ["Co", "4a", 0.1854, 0.1373, 0.4156], ["F", "4a", 0.011, 0.8705, 0.0047], ["F", "4a", 0.0348, 0.8942, 0.4847], ["F", "4a", 0.1108, 0.6406, 0.1741], ["F", "4a", 0.1574, 0.0886, 0.8289], ["F", "4a", 0.1816, 0.6118, 0.8437]], "relaxed_in": "r²SCAN+U (U = 2.3 eV on Co)", "starting_structure": "a guess, made by putting other elements into another crystal's structure, and relaxing or resizing it with learned potentials"}, "ground_state": {"method": "r²SCAN+U", "program": "dft", "energy_above_hull_meV_per_atom": 0}, "notes_on_the_results": {"notes": ["By their coarse meshes of k-points, the list's energies can be several meV off.", "Learned potentials relaxed some other structures of this formula and put them higher, and DFT didn't calculate them, so one may still be lower.", "Spins are opposed in all of the Co–Co pairs at 3.67 Å and in none at 4.99 Å. The spins form alternating (001) layers, 2.4 to 4.6 Å apart.", "This is the lowest state found from 13 collinear starts. The list's distances and energies, per Co, are from rougher runs with fewer k-points, on one structure close to the final one. With the two compared states relaxed and with the full k-points, this state lies 27 meV per Co below parallel spins. The list leaves out further states, from −0.9 up.", "The electrons with a U may settle in several states, and this is the lowest that a search found in this cell."]}}